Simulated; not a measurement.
{"formula": "Mn2SiO4", "space_group": "Pnma", "property": "the elastic constants, and the bulk, shear and Young's moduli, in a hybrid", "method": {"name": "small strains in a hybrid, starting from the crystal as relaxed in B3LYP", "program": "dft", "run_in": "B3LYP", "as_run": ["The DFT code strained the relaxed crystal in B3LYP. Its stresses aren't corrected for its coarse k-mesh, since r²SCAN may not hold this insulator's state."], "in_general": "The crystal is strained slightly along each independent direction, in the hybrid that relaxed it and its own magnetic order. Each cell's atoms are relaxed on a coarse k-mesh, and r²SCAN's change of stress on a fine one corrects for that, except in a magnetic or correlated insulator, or where a strain nearly closes r²SCAN's gap. The moduli are Hill's means at 0 K. The DFT code relaxes the crystal and each strained cell's atoms, and gives the stresses. Our own scripts combine them and fit the constants."}, "caution": "Some of these results are doubtful; see the notes after them.", "values": {"bulk_modulus_in_GPa": 120, "shear_modulus_in_GPa": 47, "Young's_modulus_in_GPa": 125}, "structure": {"cell": {"a": 10.707, "b": 6.302, "c": 4.93}, "sites": [["Mn", "4a", 0, 0, 0], ["Mn", "4c", 0.2176, 0.25, 0.488], ["Si", "4c", 0.4034, 0.25, 0.9275], ["O", "4c", 0.0453, 0.25, 0.7107], ["O", "4c", 0.4064, 0.25, 0.2566], ["O", "8d", 0.163, 0.5418, 0.2886]], "relaxed_in": "B3LYP", "starting_structure": "a measured one from the Crystallography Open Database"}, "notes_on_the_results": {"notes": ["The DFT code strained the relaxed crystal in B3LYP. Its stresses aren't corrected for its coarse k-mesh, since r²SCAN may not hold this insulator's state.", "Elastic constants in GPa (atoms relaxed under strains of about 1%, x along a and y in the plane of a and b): C₁₁ = 158, C₁₂ = 84.8, C₁₃ = 74.1, C₂₂ = 204, C₂₃ = 85.5, C₃₃ = 244, C₄₄ = 47.0, C₅₅ = 47.4, C₆₆ = 30.2.", "A polycrystal, by Hill's mean: bulk modulus 120 GPa, shear modulus 47.1 GPa, Young's modulus 125 GPa, Poisson's ratio 0.33."]}, "run_times": {"this_calculation": ["B3LYP relaxation in a fixed cell for the elastic constants, 7 runs (28 atoms, 18 k-points, spin-polarised): from 5.1 min (3 steps) to 18 min (8 steps) on 16 vCPUs (AMD EPYC), summing to 86 min."]}}